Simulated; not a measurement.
{"formula": "Cs2Ga6Ge3S14", "space_group": "P-3m1", "property": "refractive index and optical absorption", "method": {"name": "r²SCAN+rVV10 by independent particles, moved to HSE06's gap, without excitons, local fields, phonons or spin–orbit coupling", "program": "dft", "known_error": "In our tests on 54 crystals with direct gaps over 1.2 eV, it missed the refractive index measured below the gap by 3% on average, while Abbe numbers were about a quarter too high, and absorption near the edge was often only half the measured."}, "notes": ["The onsets share the error of HSE06's gap. In our tests on 150 semiconductors to which it gave 1 to 4 eV, HSE06 missed the measured gap by 0.3 eV on average, and was up to about 1 eV too narrow in ionic ones.", "The remaining notes are on the crystal's structure and ground state.", "The gap in r²SCAN+rVV10 is typically 20 to 30% too narrow, by our tests."], "caution": "Some of these results are doubtful; see the notes after them.", "structure": {"cell": {"a": 7.322, "c": 13.188}, "sites": [["Cs", "2d", "1/3", "2/3", 0.3791], ["Ga", "6i", 0.1619, 0.8381, 0.8047], ["Ge", "1a", 0, 0, 0], ["Ge", "2c", 0, 0, 0.4089], ["S", "2d", "1/3", "2/3", 0.8678], ["S", "6i", 0.1698, 0.8302, 0.1296], ["S", "6i", 0.1696, 0.8304, 0.6323]], "relaxed_in": "r²SCAN+rVV10", "starting_structure": "a guess, made by putting other elements into another crystal's structure, and relaxing or resizing it with learned potentials"}, "values": {"refractive_index_at_long_wavelengths": 2.31, "electronic_permittivity": 5.34, "refractive_index_at_589_nm": 2.42, "birefringence_at_long_wavelengths": 0.012, "birefringence_at_589_nm": 0.008, "abbe_number": null, "onset_of_direct_absorption_at_1_per_μm_eV": 3.46, "onset_above_band_gap_eV": 1.09, "onset_of_direct_absorption_at_10_per_μm_eV": 3.88, "direct_absorption_at_589_nm_per_μm": 0, "efficiency_of_an_ideal_solar_cell_0.5_μm_thick_by_direct_absorption_percent": 1.4}, "ground_state": {"method": "r²SCAN+rVV10", "program": "dft", "energy_above_hull_meV_per_atom": 0, "magnetic_order": "none"}, "notes_on_the_results": {"notes": ["Every transition is moved up by 0.61 eV, which makes the least direct gap 2.96 eV, as in HSE06. The band gap in HSE06 is 2.37 eV, and without phonons nothing is absorbed between the two.", "The transition across r²SCAN+rVV10's least direct gap, at A, is forbidden or nearly so: its Kane energy 2|p|²/m is under 0.01 eV. The first transition at that point whose mean Kane energy is 1 eV or more lies 0.64 eV higher.", "Direct absorption that is under 1 per μm, but can still matter in a thick piece, begins at the least direct gap of 2.96 eV.", "Some polarisation reaches 1 per μm at 3.36 eV, and at 3.56 eV all of them do, a spread of 0.20 eV. By axis, it is first reached at 3.56 eV across c and 3.36 eV along c.", "Up to 10 eV, the mean ε₂, smoothed by 0.1 eV, has peaks of 9.5 at 6.1 eV and 8.6 at 7.4 eV.", "The mean index rises by 0.0912 from 656 to 486 nm, for an Abbe number of 15.6, which doesn't count, since with phonons the crystal would absorb some of that light across its indirect gap.", "Sunlight (AM1.5G) offers 8.0 mA/cm² above the band gap of 2.37 eV, of which a film 500 nm thick on a mirror, with no reflection at its front, absorbs 0.8 by direct transitions. With only the radiative loss of a perfect absorber with that gap, a film's efficiency would be 1.4%. With so indirect a gap a real film also absorbs with a phonon's help, as silicon does, and could be far more efficient."]}, "run_times": {"this_property": ["HSE06 single point with band energies (25 atoms, 36 k-points, bands at 4 k-points): 87 s on 32 vCPUs (Intel Xeon).", "r²SCAN+rVV10 single point with independent-particle optics (25 atoms, 36 k-points, 223 bands, k·p interpolation between the k-points): 2.3 min on 4 vCPUs (Intel Xeon).", "r²SCAN+rVV10 single point with independent-particle optics (25 atoms, 36 k-points, 1 k-point for the optics, 43 empty bands): 73 s on 4 vCPUs (Intel Xeon).", "Together these used 60 vCPU-minutes."]}}